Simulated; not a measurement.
{"formula": "BaAl2O4", "space_group": "Pnma", "property": "spin–orbit splittings at the band edges", "method": {"name": "r²SCAN with spin–orbit coupling", "program": "dft", "known_error": "In our tests on 11 semiconductors with no atom heavier than tellurium, r²SCAN's split-off energies were typically 5% under the measured ones (in Carrier and Wei, arXiv:cond-mat/0403409), while its gaps are usually too narrow, and its spin splittings have had only one test against measurement (Sakano et al., arXiv:1205.3005)."}, "notes": ["The bands, and so the gap, were made self-consistent with spin–orbit coupling, with no atom moved.", "The crystal has an inversion, which with time reversal keeps every level twofold, so no band's spins are split.", "Coordinates of k are in the reciprocal axes of the conventional cell.", "The remaining notes are on the crystal's structure and ground state.", "The gap in r²SCAN is typically 20 to 30% too narrow, by our tests."], "caution": "The crystal's structure or ground state is in some doubt; see the notes after the results.", "values": {"r²SCAN_gap_without_the_coupling_eV": 3.47, "r²SCAN_gap_with_the_coupling_eV": 3.47, "valence_top_at": "near k = (0, 0.06, 0)", "conduction_bottom_at": "Γ", "valence_spin_splitting_meV": 0, "valence_spin_splitting_coefficient_α_eV_Å": 0, "conduction_spin_splitting_meV": 0, "conduction_spin_splitting_coefficient_α_eV_Å": 0}, "measured": ["Measured on BaAl2O4 (P63): band gap 5.8 eV (approximate).", "Measured on BaAl2O4 (P63): optical gap 6.5 eV (roughly, at 10 K, by ultraviolet excitation spectroscopy, on a powder)."], "structure": {"cell": {"a": 9.163, "b": 2.928, "c": 12.28}, "sites": [["Ba", "4c", 0.2363, 0.25, 0.179], ["Al", "4c", 0.0878, 0.25, 0.428], ["Al", "4c", 0.0834, 0.25, 0.9171], ["O", "4c", 0.0594, 0.25, 0.5747], ["O", "4c", 0.2992, 0.25, 0.8851], ["O", "4c", 0.3864, 0.25, 0.5233], ["O", "4c", 0.4507, 0.25, 0.3218]], "relaxed_in": "r²SCAN", "starting_structure": "a guess, made by putting other elements into a known structure and scaling its cell"}, "ground_state": {"method": "r²SCAN", "program": "dft", "energy_above_hull_meV_per_atom": 321, "magnetic_order": "none"}, "notes_on_the_results": {"notes": ["Without the coupling, neither edge is a threefold level that lies clear of the other bands, so no split-off energy is given.", "The remaining notes are on the crystal's structure and ground state.", "The crystal's relaxation moved far from the starting structure.", "The crystal lies 321 meV per atom above another structure of this formula, a measured one (COD 2002225) in space group P6_3."]}, "run_times": {"this_property": ["r²SCAN+SOC single point with band energies (28 atoms, 28 k-points, with a search for the band edges over many further k-points): 27 s on 16 vCPUs (AMD EPYC)."]}}